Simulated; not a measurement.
{"formula": "C6H18FeHgN4S5Sb2", "space_group": "P-1", "property": "band gap", "method": {"name": "HSE06, without phonons or spin–orbit coupling, but for the values that name the coupling", "program": "dft", "known_error": "In our tests on 44 magnetic insulators of 3d metals, HSE06 missed the measured gap, mostly an edge of absorption, by 0.7 eV on average, and was usually too wide."}, "notes": ["HSE06 can open a false gap in a magnetic chalcogenide, pnictide or intermetallic compound of V, Cr, Fe, Co or Ni that is really a metal, or make a real gap far too wide: in one of our tests three times the measured one.", "Excitations within a partly filled d shell can absorb light far below this gap.", "That is with the moments along c, and is only an estimate, since a magnet's band edges may be other states in the two methods.", "Coordinates of k are in the reciprocal axes of the conventional cell.", "The remaining notes are on the crystal's structure and ground state.", "r²SCAN+rVV10 can choose the wrong magnetic order, or give one to a crystal that really has none."], "structure": {"cell": {"a": 7.328, "b": 10.441, "c": 12.285, "alpha": 68.87, "beta": 78.32, "gamma": 86.24}, "sites": [["N", "2i", 0.0013, 0.2702, 0.2858], ["N", "2i", 0.1482, 0.9508, 0.2597], ["N", "2i", 0.2162, 0.2133, 0.0875], ["N", "2i", 0.4865, 0.2185, 0.2162], ["H", "2i", -0.0089, 0.1076, 0.0769], ["H", "2i", 0.0066, 0.9353, 0.2845], ["H", "2i", 0.0411, 0.3595, -0.0136], ["H", "2i", 0.0475, 0.3587, 0.29], ["H", "2i", 0.1036, 0.768, 0.6423], ["H", "2i", 0.1625, 0.6081, 0.8388], ["H", "2i", 0.1491, 0.7851, 0.8172], ["H", "2i", 0.1471, 0.8838, 0.1145], ["H", "2i", 0.1713, 0.4206, 0.0648], ["H", "2i", 0.1877, 0.1207, 0.9629], ["H", "2i", 0.2064, 0.8652, 0.3118], ["H", "2i", 0.3572, 0.956, 0.1155], ["H", "2i", 0.3484, 0.6652, 0.9533], ["H", "2i", 0.4142, 0.3231, 0.9325], ["H", "2i", 0.4253, 0.8631, 0.7776], ["H", "2i", 0.4431, 0.4104, 0.0945], ["H", "2i", 0.4822, 0.1588, 0.0198], ["H", "2i", 0.4753, 0.7304, 0.7348], ["Hg", "2i", 0.1705, 0.3391, 0.7232], ["Fe", "2i", 0.216, 0.1288, 0.2897], ["Sb", "2i", 0.2941, 0.5749, 0.3708], ["Sb", "2i", 0.4301, 0.1761, 0.5304], ["C", "2i", 0.0691, 0.6963, 0.8255], ["C", "2i", 0.0925, 0.3326, 0.07], ["C", "2i", 0.1435, 0.1046, 0.0578], ["C", "2i", 0.2055, 0.9655, 0.1333], ["C", "2i", 0.4089, 0.252, 0.0243], ["C", "2i", 0.494, 0.6866, 0.9081], ["S", "2i", 0.1519, 0.6031, 0.1991], ["S", "2i", 0.1478, 0.35, 0.4972], ["S", "2i", 0.2546, 0.0153, 0.4868], ["S", "2i", 0.3242, 0.1009, 0.7461], ["S", "2i", 0.413, 0.5144, 0.7005]], "relaxed_in": "r²SCAN+rVV10", "starting_structure": "a measured one from the Crystallography Open Database"}, "values": {"band_gap_eV": 2.7, "gap_type": "direct", "valence_top_at": "zone-boundary point k = (0.5, 0, 0.5)", "conduction_bottom_at": "zone-boundary point k = (0.5, 0, 0.5)", "least_direct_gap_eV": 2.7, "band_gap_with_spin_orbit_eV": 2.7}, "ground_state": {"method": "r²SCAN+rVV10", "program": "dft", "energy_above_hull_meV_per_atom": 98, "band_gap_eV": 1.03, "band_gap_with_spin_orbit_eV": 1.03, "magnetic_order": "antiferromagnetic"}, "notes_on_the_results": {"notes": ["Spin–orbit coupling doesn't change the gap in r²SCAN+rVV10 on this structure, and so is taken not to change HSE06's."]}, "run_times": {"this_property": ["HSE06 single point with band energies (74 atoms, 8 k-points, bands at 6 k-points, spin-polarised): 5.4 min on 32 vCPUs (Intel Xeon)."]}}